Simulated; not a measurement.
{"formula": "La2GeAs", "space_group": "Cmcm", "property": "orbital make-up of the electronic states", "method": {"name": "r²SCAN+rVV10, with Löwdin's projections of the states", "program": "our DFT code", "known_error": "In our tests on 61 crystals, our DFT code and VASP agreed within 0.05 eV on a centre and 1 point on a share nine times in ten, but another choice of orbitals often changes a share by 10 to 60% of itself, and typically moves a centre by 0.1 eV, or by 0.3 for an early metal's d and 0.7 for a metal's p."}, "notes": ["Our DFT code projects the states on free atoms' orbitals, made orthogonal by Löwdin's method, and our own script averages over energy, so counts and shares are approximate.", "A shell's centre is the mean energy of the middle 80% of its filled states, over all its element's atoms, and its marks are the means around their 10% and 90% points. Its count includes its share of the bonds, so a formally empty shell has one too.", "Energies are from the Fermi level, and states are counted down to −12 eV, or −17 for La 5d, Ge 4s, Ge 4p, As 4s and As 4p. A shell may have gaps between its marks, so its centre is a mean and needn't be a level. Weight in a distant band can pull a mark far out, and the centre too.", "Densities of states are of both spins, and are converged to about 5%, except beside narrow peaks and in dips. Those at the Fermi level are averaged over about 0.1 eV, so beside a steep edge they take in its tail.", "The rest of the states lies in shells that aren't named, such as most elements' outer s, or in no orbital, as between the atoms. Most metals' empty p shells aren't projected on, so their neighbours' counts and shares take in part of that weight.", "The d shell of La is wide enough to take in part of the neighbours' states, so its weight in the filled states and at the Fermi level can be too high.", "The f shell of La is empty in the free atom, so its count is mixed in from other states, and its weight in the filled states and at the Fermi level depends much on the projection."], "structure": {"cell": {"a": 4.479, "b": 24.125, "c": 4.212}, "sites": [["La", "4c", 0, 0.0654, 0.25], ["La", "4c", 0, 0.3128, 0.25], ["Ge", "4c", 0, 0.4634, 0.25], ["As", "4c", 0, 0.1877, 0.25]], "relaxed_in": "r²SCAN+rVV10", "starting_structure": "a calculated one from the Alexandria database"}, "values": {"filled_shells": {"La 5d": {"electrons_per_atom": 2.1, "centre_eV": null, "lower_mark_eV": null, "upper_mark_eV": -0.3}, "La 4f": {"electrons_per_atom": 0.1, "centre_eV": -1.88, "lower_mark_eV": -5.1, "upper_mark_eV": -0.5}, "Ge 4s": {"electrons_per_atom": 1.4, "centre_eV": -8.28, "lower_mark_eV": -9.9, "upper_mark_eV": -5.7}, "Ge 4p": {"electrons_per_atom": 2.7, "centre_eV": -2.29, "lower_mark_eV": null, "upper_mark_eV": -1.1}, "As 4s": {"electrons_per_atom": 1.5, "centre_eV": -10.18, "lower_mark_eV": -10.5, "upper_mark_eV": -9.9}, "As 4p": {"electrons_per_atom": 3.7, "centre_eV": -2.26, "lower_mark_eV": -3.2, "upper_mark_eV": -1.5}}, "states_at_the_fermi_level_per_eV_per_atom": 0.41, "mean_states_per_eV_per_atom_in_ranges_from_the_fermi_level": {"−1.5 to 0 eV": 0.37, "−0.3 to 0 eV": 0.48, "0 to 0.3 eV": 0.47, "0 to 1.5 eV": 0.65}, "shares_at_the_fermi_level_percent": {"La 5d": 74, "Ge 4p": 13, "La 4f": 5, "As 4p": 3, "Ge 4s": 1, "the rest": 5}, "states_at_the_fermi_level_per_eV_per_atom_of_its_element": {"La 5d": 0.61, "La 4f": 0.044, "Ge 4s": 0.012, "Ge 4p": 0.21, "As 4s": 0.001, "As 4p": 0.047}}, "ground_state": {"method": "r²SCAN+rVV10", "program": "our DFT code", "energy_above_hull_meV_per_atom": 22, "magnetic_order": "none"}, "notes_on_the_results": {"notes": ["Part of La 5d lies far down, among the s bands, which pull its lower mark down to −7.5 eV, and can pull its centre too, which comes out at −2.25 eV, so neither is given as a value.", "Part of Ge 4p lies far down, among the s bands, which pull its lower mark down to −4.9 eV, so that isn't given as a value.", "Within 1.5 eV of the Fermi level the density of states, per eV and atom and averaged over about 0.1 eV, is highest (1.06) at the upper end of that range. Within 1.5 eV of the Fermi level it is lowest (0.097) at −0.80 eV."]}, "run_times": {"this_property": ["Our DFT code, r²SCAN+rVV10 single point with density of states (8 atoms, 576 k-points, 3,600-point k-mesh for the density of states): 57 s on 16 vCPUs (AMD EPYC)."]}}